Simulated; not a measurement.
{"formula": "Ti8O15", "space_group": "P-1", "property": "vacancy", "of": {"defect": "Ti vacancy", "charge": 0}, "method": {"name": "r²SCAN+U (U = 1.4 eV on Ti) supercell, relaxed in a fixed cell", "program": "dft", "known_error": ""}, "notes": ["Those differ slightly, which adds to the error of any difference between the runs, and can by itself fail a check.", "Only the neutral defect was calculated, though in a crystal with a gap a charged one may cost less.", "An element's sites are numbered in the order in which the structure lists them.", "The remaining notes are on the crystal's structure and ground state.", "r²SCAN+U can choose the wrong magnetic order, or give one to a crystal that really has none.", "A U can give moments to a compound with one d electron that really has none, as it does the metal SrVO₃, and VO₂, whose ions really pair."], "values": {"formation_energy_with_its_atom_put_in_its_element_eV": null, "element_as": null, "change_of_net_moment_muB": null}, "structure": {"cell": {"a": 5.562, "b": 7.135, "c": 13.422, "alpha": 100.69, "beta": 96.26, "gamma": 108.39}, "sites": [["Ti", "2i", 0.0088, 0.3121, 0.3084], ["Ti", "2i", 0.0313, 0.8199, 0.3134], ["Ti", "2i", 0.2697, 0.2775, 0.9519], ["Ti", "2i", 0.274, 0.7748, 0.9489], ["Ti", "2i", 0.327, 0.3924, 0.5628], ["Ti", "2i", 0.3278, 0.894, 0.5682], ["Ti", "2i", 0.3577, 0.5361, 0.1819], ["Ti", "2i", 0.3593, 0.0328, 0.1759], ["O", "2i", 0.0021, 0.6453, 0.8376], ["O", "2i", 0.0482, 0.2802, 0.4455], ["O", "2i", 0.068, 0.858, 0.0514], ["O", "2i", 0.085, 0.4452, 0.653], ["O", "2i", 0.1064, 0.0654, 0.2573], ["O", "2i", 0.2319, 0.1416, 0.611], ["O", "2i", 0.2663, 0.7671, 0.218], ["O", "2i", 0.2829, 0.326, 0.8216], ["O", "2i", 0.3001, 0.9299, 0.4219], ["O", "2i", 0.3073, 0.5495, 0.0258], ["O", "2i", 0.3506, 0.8553, 0.7173], ["O", "2i", 0.3788, 0.4815, 0.3124], ["O", "2i", 0.409, 0.2627, 0.1074], ["O", "2i", 0.4217, 0.0587, 0.9218], ["O", "2i", 0.4292, 0.6519, 0.524]], "relaxed_in": "r²SCAN+U (U = 1.4 eV on Ti)", "starting_structure": "a measured one from the Crystallography Open Database"}, "ground_state": {"method": "r²SCAN+U", "program": "dft", "energy_above_hull_meV_per_atom": 5, "magnetic_order": "antiferromagnetic", "kind_of_order_is_decided_in_this_method": false}, "notes_on_the_results": {"notes": ["Its energy isn't settled. It changes the moments of atoms over 5.2 Å away by up to 0.6 μB, so the supercell has left the crystal's magnetic state. It changes how the orbitals are filled over 5.2 Å away, so the supercell has left the crystal's state. In a supercell of 138 atoms that repeats every 10.3 Å, the calculation gave 3.40 eV for the vacancy on Ti4, against Ti's fitted energy. Relaxed again without the vacancy, the supercell stays 0.06 eV above the undistorted crystal, so the vacancy is set against the undistorted one, with only 0.05 eV taken off for that. The cell's net moment changed by 2.00 μB. A lone vacancy's energy in this crystal may be very different, so nothing here counts as a value. A learned potential (PET-OMat) gave DFT its first guess. 20 further starting structures for DFT, on two of the sites, had a new bond or two between the vacancy's anions, or one anion moved into the empty site. One of the second kind gave the lowest form. Such a starting structure might lower another site too.", "The remaining notes are on the crystal's structure and ground state.", "Against the structure on which the magnetic orders were first compared, the lowest one's relaxation shifts atoms by up to 0.10 Å."]}, "run_times": {"this_property": ["The learned potential PET-OMat, relaxations of a supercell with a vacancy (137 atoms, 8 defect positions): 2.5 min on 16 vCPUs (Intel Xeon).", "r²SCAN+U relaxation in a fixed cell, 17 runs (137 atoms, 8 k-points, spin-polarised): from 10 min (8 steps) to 25 min (27 steps) on 16 vCPUs (AMD EPYC), summing to 4.9 h.", "r²SCAN+U single point, 7 runs (spin-polarised): from 45 s (46 atoms, 24 k-points) to 16 min (137 atoms, 36 k-points) on 16 vCPUs, summing to 55 min.", "r²SCAN+U single point, 2 runs (137 atoms, 36 k-points, spin-polarised): 8.3 to 8.5 min each on 32 vCPUs (AMD EPYC).", "r²SCAN+U relaxation in a fixed cell, 7 runs (137 atoms, 8 k-points, spin-polarised): from 16 min (21 steps) to 26 min (34 steps) on 16 vCPUs (AMD EPYC), summing to 2.3 h.", "r²SCAN+U relaxation in a fixed cell (137 atoms, 8 k-points, spin-polarised, 28 steps): 4.0 h on 16 vCPUs (AMD EPYC).", "r²SCAN+U relaxation in a fixed cell (138 atoms, 8 k-points, spin-polarised, 11 steps): 3.3 h on 32 vCPUs (Intel Xeon).", "r²SCAN+U single point, 5 runs (36 k-points, spin-polarised): from 11 min to 17 min (both of those: 137 atoms) on 16 vCPUs (AMD EPYC), summing to 65 min.", "r²SCAN+U relaxation in a fixed cell, with its SCF unconverged (138 atoms, 8 k-points, spin-polarised): 42 min on 16 vCPUs (AMD EPYC).", "Together these used 335 vCPU-hours.", "Its runs, timed or not, include those on the perfect crystal, but not any shared ones behind its element's energy."]}}